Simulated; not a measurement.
{"formula": "C4H10N2O10Zn", "space_group": "C2/c", "property": "Bader charges", "method": {"name": "r²SCAN+rVV10, with Bader's analysis of the density", "program": "our DFT code", "known_error": "In our tests on over 100 crystals, our DFT code's and VASP's mean charges of an element differed by 0.01 e in the median, and by about 0.3 e at most, in perchlorates, where our DFT code's match a calculation with all the electrons."}, "notes": ["Sites are numbered by element in the order of the structure's list, and are given only where an element's atoms differ by 0.05 e or more.", "A Bader charge is not an oxidation state: in a salt it's usually smaller, and in an alloy it also counts how the atoms share the space.", "Our own script averages the atoms' charges, and gives any maximum of the density on a bond between two like atoms of a non-metal or metalloid to those atoms.", "The remaining notes are on the crystal's structure and ground state.", "The gap in r²SCAN+rVV10 is typically 20 to 30% too narrow, by our tests."], "values": {"mean_charges_e": {"N": 0.88, "H": 0.3, "Zn": 1.44, "C": 0.48, "O": -0.81}, "charges_of_unlike_sites_e": {"H1": 0.06, "H2": 0.65, "H3": 0.06, "H4": 0.64, "H5": 0.09, "C1": 0.51, "C2": 0.45, "O1": -1.19, "O2": -0.64, "O3": -1.18, "O4": -0.51, "O5": -0.53}, "mean_basin_volumes_Å3": {"N": 6.1, "H": 4.3, "Zn": 8.7, "C": 6.8, "O": 14.3}}, "structure": {"cell": {"a": 13.507, "b": 7.086, "c": 9.852, "beta": 91.21}, "sites": [["N", "8f", 0.1539, 0.0829, 0.2736], ["H", "8f", 0.0295, 0.3759, 0.1209], ["H", "8f", 0.0617, 0.172, 0.4865], ["H", "8f", 0.1621, 0.2599, 0.9862], ["H", "8f", 0.174, 0.3561, 0.7622], ["H", "8f", 0.1711, 0.5117, 0.9788], ["Zn", "4e", 0, 0.8125, 0.25], ["C", "8f", 0.0238, 0.4031, 0.0116], ["C", "8f", 0.1259, 0.3893, 0.9512], ["O", "8f", 0.0392, 0.2658, 0.5526], ["O", "8f", 0.0807, 0.0311, 0.3474], ["O", "8f", 0.1107, 0.3827, 0.8062], ["O", "8f", 0.1574, 0.0241, 0.1563], ["O", "8f", 0.2176, 0.1885, 0.3252]], "relaxed_in": "r²SCAN+rVV10", "starting_structure": "a measured one from the Crystallography Open Database"}, "ground_state": {"method": "r²SCAN+rVV10", "program": "our DFT code", "energy_above_hull_meV_per_atom": 477, "magnetic_order": "none"}, "run_times": {"this_property": ["Our DFT code, r²SCAN+rVV10 single point with Bader charges (54 atoms, 96 k-points): 31 s on 16 vCPUs (AMD EPYC)."]}}